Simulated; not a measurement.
{"formula": "Sc3RuPt2", "space_group": "P-3m1", "property": "plasma frequency and Fermi velocity", "method": {"name": "r²SCAN", "program": "The DFT code and BoltzTraP2 26.3.1", "known_error": "In our tests on 28 metals, its plasma frequencies missed the measured ones by 13% in the median and were mostly too high, most of all in the magnets Fe and FeSn, at 1.7 and 2.6 times the measured."}, "notes": ["BoltzTraP2 interpolated the bands from 606 irreducible k-points. The sums over the Fermi surface are at 300 K, without spin–orbit coupling. The plasma frequency is Drude's, unscreened. All electrons are taken to have one mean free path λ, which isn't calculated. Correlations that make electrons heavier are left out."], "caution": "The crystal's structure or ground state is in some doubt; see the notes after the results.", "structure": {"cell": {"a": 4.593, "c": 5.628}, "sites": [["Sc", "1a", 0, 0, 0], ["Sc", "2d", "1/3", "2/3", 0.3373], ["Ru", "1b", 0, 0, 0.5], ["Pt", "2d", "1/3", "2/3", 0.8275]], "relaxed_in": "r²SCAN", "starting_structure": "a calculated one from the Alexandria database"}, "values": {"plasma_frequency_eV": 5.68, "rms_fermi_velocity_1e5_m_per_s": 5.8, "resistivity_times_mean_free_path_1e-16_ohm_m2": 9.65, "lowest_plasma_frequency_eV": 5.63, "highest_plasma_frequency_eV": 5.7, "resistivity_times_mean_free_path_along_best_axis_1e-16_ohm_m2": 9.59, "resistivity_times_mean_free_path_along_worst_axis_1e-16_ohm_m2": 9.78}, "ground_state": {"method": "r²SCAN", "program": "dft", "energy_above_hull_meV_per_atom": 36, "magnetic_order": "none"}, "notes_on_the_results": {"notes": ["The plasma frequency is 5.70 eV in the ab plane and 5.63 along c, with a root mean square of 5.68. On their own k-mesh, these sums have 0.63 states per eV and atom at the Fermi level.", "The resistivity times λ is 9.59 × 10⁻¹⁶ Ω m² in the ab plane and 9.78 along c, with a harmonic mean of 9.65.", "The remaining notes are on the crystal's structure and ground state.", "Another structure of this formula, one from Alexandria in space group P4/mmm, lies 29 meV per atom below the crystal."]}, "run_times": {"this_property": ["r²SCAN single point with band energies, 2 runs (6 atoms, 525 k-points): 23 s (bands at 231 k-points) and 25 s (bands at 94 k-points) on 4 vCPUs (Intel Xeon).", "r²SCAN single point with band energies, 3 runs (6 atoms, 525 k-points): from 6 s (bands at 320 k-points) to 7 s (bands at 606 k-points) on 16 vCPUs (AMD EPYC), summing to 20 s.", "BoltzTraP2, band interpolation and Boltzmann transport, 3 runs (6 atoms, 4 bands): from 6 s (94 irreducible k-points) to 8 s (606 irreducible k-points) on 4 vCPUs (AMD EPYC), summing to 21 s.", "Together these used 9.9 vCPU-minutes."]}}